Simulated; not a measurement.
{"formula": "Cu3Sn", "space_group": "P6_3/mmc", "property": "Raman spectrum", "method": {"name": "harmonic modes at Γ, from force constants by perturbation theory in r²SCAN", "program": "The DFT code, with our own scripts for the modes and their symmetries", "known_error": "In our tests on 8 metals, half of 23 measured Raman lines were met within 2.1%, but three were 13 to 15% off."}, "notes": ["The lines' areas aren't calculated.", "The k-points can move a metal's low modes far: in our tests a denser mesh raised one by half in one metal, and made a large imaginary one real in another.", "The values leave out spin–orbit coupling.", "The remaining notes are on the crystal's structure and ground state.", "r²SCAN puts grey tin, the reference for Sn, about 0.1 eV per atom too far below white tin, the metal (against the real difference in Mehl et al., arXiv:2010.07168). So a metal's formation energy can be about 0.1 eV too high for each Sn atom, as our fit to measured intermetallics also finds, with a wide scatter. That changes its energy above the hull only where elemental Sn is a competing phase."], "caution": "Some of these results are doubtful; see the notes after them.", "structure": {"cell": {"a": 5.512, "c": 4.27}, "sites": [["Cu", "6h", 0.8446, 0.6892, 0.25], ["Sn", "2c", "1/3", "2/3", 0.25]], "relaxed_in": "r²SCAN", "starting_structure": "a calculated one from the Materials Project"}, "values": {"lines_allowed_by_symmetry": 5, "strongest_line_cm-1": null, "strongest_line_percent_of_area": null, "strongest_line_efficiency_1e-9_per_cm_per_sr": null, "total_efficiency_1e-9_per_cm_per_sr": null, "lines": [{"frequency_cm-1": 87, "symmetry": "E2g", "kinetic_energy_and_motion": "Cu 60%, Sn 40%"}, {"frequency_cm-1": 113, "symmetry": "E2g", "kinetic_energy_and_motion": "Cu 77%, Sn 23%"}, {"frequency_cm-1": 121, "symmetry": "E1g", "kinetic_energy_and_motion": "Cu 100%"}, {"frequency_cm-1": 178, "symmetry": "A1g", "kinetic_energy_and_motion": "Cu 100%"}, {"frequency_cm-1": 199, "symmetry": "E2g", "kinetic_energy_and_motion": "Cu 64%, Sn 36%"}], "optical_modes_by_where_symmetry_allows_them": {"Raman": "A1g + E1g + 3E2g", "infrared": "A2u + 2E1u", "neither Raman nor infrared": "A2g + 2B1g + B1u + B2u + E2u"}}, "ground_state": {"method": "r²SCAN", "program": "dft", "energy_above_hull_meV_per_atom": 26, "magnetic_order": "none"}, "notes_on_the_results": {"notes": ["In r²SCAN the crystal has no gap, so any laser would be in resonance.", "A separate calculation of its harmonic spectrum, by frozen waves, found no imaginary mode at its own wavevectors."]}, "run_times": {"this_property": ["r²SCAN DFPT Γ-point phonons with their ground state (8 atoms, 972 k-points): 11 min on 16 vCPUs (AMD EPYC)."]}}